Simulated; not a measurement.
{"series": "A radical breaks one of a surface atom's bonds (the etchant: X; the surface: Si₀.₅Ge₀.₅(100)-(2×1), with one X on each dimer atom; the site: atom 54, (*Ge)(*Si)(*SiX)GeX; the bond: to *Ge (a back bond); the atom's end groups: X; the atom's bonds to the solid: 3; the atom that the radical attacks: the reacting one)", "what_changes": "the halogen X", "about": "These values are gathered from the members' own records, and the series may have further members that aren't given here. A pair of members is compared in the methods that have both. The methods disagree on it if two put it in opposite orders, each by more than any stated margin, and it's otherwise too close to tell if one is within that margin. Signs are counted likewise. A percentage is null where the mean size is within the margin. Agreement between methods doesn't show that they're right.", "quantities": [{"quantity": "the reaction energy, in eV", "methods_and_checks": ["Plane-wave PAW DFT on slabs in the DFT code, with no zero-point terms. A learned potential proposed the structures, r²SCAN+rVV10 converged them, and any other method is a single point on those. For five abstractions of H from silanes and germane by H or Br atoms in the gas, whose measured activation energies are 0.03 to 0.22 eV, r²SCAN+rVV10 and HSE06-D3(BJ) gave no barrier, and CCSD(T) on r²SCAN+rVV10's paths was 67% too low, so all missed our mark. The highest step of one atom's removal didn't predict the measured activation energies of eight whole etches of Si and SiO₂, and missed our mark. Three of those, all by halogens or their atoms, had a stage for which no path to a stable product was found, and the other five were off by 0.8 eV on average (about 80%). RPBE has no dispersion term, so can put a state that dispersion binds, as it does a large adsorbed molecule, far too high. The methods' agreement is therefore also counted without it."], "members": [{"member": "F", "note": "Its own record lists a doubt.", "r²SCAN+rVV10": -3.05, "HSE06-D3(BJ)": -2.71, "rev-vdW-DF2": -3.29, "RPBE": -2.78}, {"member": "Cl", "note": "Its own record lists a doubt. One of its states has partly filled levels, and so no true spin state.", "r²SCAN+rVV10": -1.31, "HSE06-D3(BJ)": -1.18, "rev-vdW-DF2": -1.39, "RPBE": -0.64}], "agreement": {"margin": 0.03, "all methods but RPBE": {"on_each_member's_sign": {"agree": 2, "disagree": 0}, "on_each_pair's_order": {"agree": 1, "disagree": 0}}, "all methods": {"on_each_member's_sign": {"agree": 2, "disagree": 0}, "on_each_pair's_order": {"agree": 1, "disagree": 0}}, "HSE06-D3(BJ) against r²SCAN+rVV10": {"on_each_member's_sign": {"agree": 2, "disagree": 0}, "on_each_pair's_order": {"agree": 1, "disagree": 0}, "mean_difference": 0.235, "mean_absolute_difference_as_percent_of_the_mean_size": 10.8, "mean_absolute_difference_in_changes_between_members_as_percent_of_their_mean_size": 12.1}, "rev-vdW-DF2 against r²SCAN+rVV10": {"on_each_member's_sign": {"agree": 2, "disagree": 0}, "on_each_pair's_order": {"agree": 1, "disagree": 0}, "mean_difference": -0.16, "mean_absolute_difference_as_percent_of_the_mean_size": 7.3, "mean_absolute_difference_in_changes_between_members_as_percent_of_their_mean_size": 9.2}, "RPBE against r²SCAN+rVV10": {"on_each_member's_sign": {"agree": 2, "disagree": 0}, "on_each_pair's_order": {"agree": 1, "disagree": 0}, "mean_difference": 0.47, "mean_absolute_difference_as_percent_of_the_mean_size": 21.6, "mean_absolute_difference_in_changes_between_members_as_percent_of_their_mean_size": 23.0}}}]}